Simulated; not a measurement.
{"formula": "Zn3(PO4)2", "space_group": "P2_1/c", "property": "Seebeck coefficient against doping and temperature", "of": {"carriers": "holes"}, "method": {"name": "Boltzmann equation at a constant relaxation time, on r²SCAN's bands with spin–orbit coupling", "program": "The DFT code and BoltzTraP2 26.3.1", "known_error": "In our only tests with gaps over 1 eV in r²SCAN, on three oxides and TiCoSb, whose gaps reach 2.2 eV, it fell short of all 14 measured coefficients, typically by a third. Our checks add no k-points between the lines that a note describes, so a value can occasionally be off by several times what they show, above all where many bands cross near an edge, as in a supercell."}, "notes": ["Each mass is that of one parabolic band with as many holes and the same conductivity or Seebeck coefficient.", "The values without an axis are for grains of all orientations side by side. In so low a symmetry the axes are the conductivity's principal ones, which are found anew at each doping and temperature.", "While one sign of carrier conducts, the coefficient depends on how the relaxation time changes with energy, and not on its length. The second set of values has scattering in proportion to the density of states, which in doped crystals missed measurements by more, nearly always falling short, and sometimes had the wrong sign.", "Doping only moves the Fermi level in the static crystal's bands, which is crude at 10²¹ per cm³. Phonon drag and polarons are left out, and whether the crystal can be so doped or so heated isn't calculated.", "The remaining notes are on the crystal's structure and ground state.", "The gap in r²SCAN is typically 20 to 30% too narrow, by our tests."], "caution": "Some of these results are doubtful; see the notes after them.", "structure": {"cell": {"a": 5.042, "b": 8.426, "c": 8.656, "beta": 119.97}, "sites": [["Zn", "2a", 0, 0, 0], ["Zn", "4e", 0.0419, 0.1386, 0.6187], ["P", "4e", 0.3367, 0.6912, 0.3046], ["O", "4e", 0.184, 0.6425, 0.7487], ["O", "4e", 0.1923, 0.5794, 0.1411], ["O", "4e", 0.2753, 0.6315, 0.4503], ["O", "4e", 0.3167, 0.1976, 0.1261]], "relaxed_in": "r²SCAN", "starting_structure": "a calculated one from the Materials Project"}, "values": {"net_doping_per_cm3": [1e+18, 1e+19, 1e+20, 1e+21], "seebeck_coefficient_microvolt_per_K": {"300 K": [642, 445, 253, 96], "600 K": [743, 545, 348, 162], "900 K": [797, 599, 401, 208]}, "seebeck_coefficient_with_scattering_by_density_of_states_microvolt_per_K": {"300 K": [573, 375, 183, 24], "600 K": [671, 473, 276, 89], "900 K": [732, 533, 335, 142]}, "seebeck_coefficient_by_axis_microvolt_per_K": {"best conducting": {"300 K": [641, 443, 251, 91], "600 K": [736, 538, 341, 154], "900 K": [786, 588, 390, 196]}, "second": {"300 K": [648, 451, 259, 103], "600 K": [749, 551, 354, 168], "900 K": [802, 604, 406, 213]}, "third": {"300 K": [633, 435, 245, 112], "600 K": [774, 576, 381, 207], "900 K": [849, 651, 454, 265]}}, "conductivity_over_relaxation_time_1e18_per_ohm_m_s": {"300 K": [0.01, 0.1, 0.98, 7.2], "600 K": [0.0059, 0.059, 0.57, 4.7], "900 K": [0.0037, 0.037, 0.36, 3.2]}, "conductivity_over_relaxation_time_by_axis_1e18_per_ohm_m_s": {"best conducting": {"300 K": [0.019, 0.19, 1.9, 13], "600 K": [0.011, 0.11, 1.1, 8.4], "900 K": [0.0065, 0.065, 0.64, 5.5]}, "second": {"300 K": [0.009, 0.089, 0.87, 6.8], "600 K": [0.0054, 0.054, 0.53, 4.4], "900 K": [0.0035, 0.035, 0.34, 3.0]}, "third": {"300 K": [0.0022, 0.022, 0.21, 1.4], "600 K": [0.0014, 0.014, 0.13, 1.1], "900 K": [0.001, 0.01, 0.1, 0.96]}}, "fermi_level_below_the_valence_band_top_eV": {"300 K": [-0.13, -0.07, -0.01, 0.08], "600 K": [-0.34, -0.22, -0.1, 0.04], "900 K": [-0.57, -0.39, -0.21, -0.03]}, "conductivity_mass_in_electron_masses": {"300 K": [2.8, 2.8, 2.9, 3.9], "600 K": [4.8, 4.8, 4.9, 6.0], "900 K": [7.7, 7.7, 7.8, 8.9]}, "seebeck_mass_in_electron_masses": {"300 K": [3.2, 3.2, 3.2, 3.4], "600 K": [3.5, 3.5, 3.5, 3.4], "900 K": [3.5, 3.5, 3.5, 3.4]}, "highest_power_factor_over_relaxation_time_1e10_W_per_m_K2_s": {"300 K": 8.0, "600 K": 12, "900 K": 14}, "doping_at_that_power_factor_per_cm3": {"300 K": 4e+20, "600 K": 8e+20, "900 K": 1e+21}, "seebeck_coefficient_at_that_power_factor_microvolt_per_K": {"300 K": 152, "600 K": 183, "900 K": 208}, "gap_of_these_bands_eV": 4.3}, "ground_state": {"method": "r²SCAN", "program": "dft", "energy_above_hull_meV_per_atom": 0, "magnetic_order": "none"}, "notes_on_the_results": {"notes": ["The bands have a gap of 4.30 eV, against a gap of 4.30 eV without spin–orbit coupling.", "Within 0.3 eV of their top, the valence bands have maxima at the zone-boundary point k = (0.5, 0, 0) (one valley), at the zone-boundary point k = (0, 0.5, 0) (one valley, 0.17 eV lower), at the zone-boundary point k = (0.5, 0.5, −0.5) (one valley, 0.18 eV lower), at the zone-boundary point k = (0.5, 0, 0) (one valley, 0.20 eV lower) and further off at other points. Here k is in the reciprocal axes of the conventional cell. Valleys with a barrier of under 15 meV between them count as one. Where two bands cross, the interpolation can make the crossing look like a valley.", "The sums count the calculated bands' states within 1.2 eV of the band edges, with BoltzTraP2's limit on the Fermi function's argument (fd._FD_XMAX) set to 60. For the second set, our script finds the mean squared velocity at each energy in bins of 0.005 meV, on up to eight randomly shifted k-meshes.", "BoltzTraP2 interpolated the bands from 568 k-points that symmetry leaves distinct, and misses further points near the edges by about 1 meV. The crystal's lattice planes lie up to 8.4 Å apart, so each k-point near a band edge was put on a line of 16 across the zone, at right angles to those planes. As a check, the sums were repeated with lines of half as many, and with a Fourier series that is smoother from one line to the next, each time with other random shifts. That changes the given tables of Seebeck coefficients and conductivities by 2% or less, with a coefficient's size taken as at least 86 μV/K and at most 500.", "The highest power factor is sought among the dopings of 10¹⁷ to 10²¹ per cm³ that give the coefficient the carriers' own sign, and leave the Fermi level within 0.5 eV of the gap. At 900 K it is still rising at one of those limits."]}, "run_times": {"this_property": ["r²SCAN+SOC single point with band energies, 3 runs (26 atoms, 36 k-points): from 33 s (bands at 32 k-points) to 85 s (bands at 133 k-points) on 16 vCPUs (AMD EPYC), summing to 2.6 min.", "r²SCAN+SOC single point with band energies, 2 runs (26 atoms, 36 k-points): 3.5 min (bands at 200 k-points) and 13 min (bands at 201 k-points) on 16 vCPUs (Intel Xeon).", "BoltzTraP2, band interpolation and Boltzmann transport, 3 runs (26 atoms, 14 bands): from 27 s to 40 s (both of those: 568 irreducible k-points) on 4 vCPUs (AMD EPYC), summing to 1.8 min.", "BoltzTraP2, band interpolation and search for valleys (26 atoms, 14 bands, 173 irreducible k-points): 3 s on 4 vCPUs (AMD EPYC).", "Together these used 5.3 vCPU-hours."]}}